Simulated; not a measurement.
{"formula": "SrCaS2", "space_group": "P4/nmm", "property": "band gap", "method": {"name": "HSE06, without phonons or spin–orbit coupling, but for the values that name the coupling", "program": "dft", "known_error": "In our tests on 150 semiconductors to which it gave 1 to 4 eV, HSE06 missed the measured gap by 0.3 eV on average, and was up to about 1 eV too narrow in ionic ones."}, "caution": "The crystal's structure or ground state is in some doubt; see the notes after the results.", "values": {"band_gap_eV": 3.39, "gap_type": "direct", "valence_top_at": "Γ", "conduction_bottom_at": "Γ", "least_direct_gap_eV": 3.39, "band_gap_with_spin_orbit_eV": 3.36}, "structure": {"origin_choice": 2, "cell": {"a": 4.149, "c": 11.676}, "sites": [["Sr", "2c", 0.25, 0.25, 0.1288], ["Ca", "2c", 0.25, 0.25, 0.6211], ["S", "2c", 0.25, 0.25, 0.3813], ["S", "2c", 0.25, 0.25, 0.8683]], "relaxed_in": "r²SCAN+rVV10", "starting_structure": "a calculated one from the Open Quantum Materials Database"}, "ground_state": {"method": "r²SCAN+rVV10", "program": "dft", "energy_above_hull_meV_per_atom": 23, "band_gap_eV": 2.78, "magnetic_order": "none"}, "notes_on_the_results": {"notes": ["The gap with spin–orbit coupling is HSE06's, less the 0.03 eV that the coupling takes from the gap in r²SCAN on this structure.", "The remaining notes are on the crystal's structure and ground state.", "Another structure of this formula, one from Alexandria in space group R-3m, lies 10 meV per atom below the crystal."]}, "run_times": {"this_property": ["HSE06 single point with band energies (8 atoms, 50 k-points, bands at 2 k-points): 12 s on 16 vCPUs (AMD EPYC).", "r²SCAN single point, 2 runs (8 atoms): 6 s (50 k-points) and 7 s (196 k-points) on 4 vCPUs (AMD EPYC).", "r²SCAN single point with band energies, 3 runs (8 atoms, 50 k-points): from 6 s (bands at 10 k-points) to 9 s (bands at 40 k-points) on 4 vCPUs (AMD EPYC), summing to 21 s.", "r²SCAN+SOC single point with band energies (8 atoms, 50 k-points, with a search for the band edges over many further k-points): 8 s on 16 vCPUs (AMD EPYC).", "Together these used 7.6 vCPU-minutes.", "Of these, the runs added for a study of the band edges with spin–orbit coupling (methods run: r²SCAN, r²SCAN+SOC) used 4.4 vCPU-minutes.", "A calculation may also rest on runs that weren't added for it."]}}